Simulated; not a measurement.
{"formula": "Y4SnPSe2", "space_group": "P2/m", "property": "plasma frequency and Fermi velocity", "method": {"name": "r²SCAN+rVV10", "program": "The DFT code and BoltzTraP2 26.3.1", "known_error": "In our tests on 28 metals, its plasma frequencies missed the measured ones by 13% in the median and were mostly too high, most of all in the magnets Fe and FeSn, at 1.7 and 2.6 times the measured."}, "notes": ["BoltzTraP2 interpolated the bands from 2124 irreducible k-points. The sums over the Fermi surface are at 300 K, without spin–orbit coupling. The plasma frequency is Drude's, unscreened. All electrons are taken to have one mean free path λ, which isn't calculated. Correlations that make electrons heavier are left out."], "values": {"plasma_frequency_eV": 3.6, "rms_fermi_velocity_1e5_m_per_s": 6.97, "resistivity_times_mean_free_path_1e-16_ohm_m2": 26.6, "lowest_plasma_frequency_eV": 3.52, "highest_plasma_frequency_eV": 3.69, "resistivity_times_mean_free_path_along_best_axis_1e-16_ohm_m2": 25.5, "resistivity_times_mean_free_path_along_worst_axis_1e-16_ohm_m2": 27.3}, "structure": {"cell": {"a": 7.177, "b": 4.128, "c": 7.193, "beta": 109.4}, "sites": [["Y", "2m", 0.2372, 0, 0.7362], ["Y", "2n", 0.2467, 0.5, 0.2593], ["Sn", "1a", 0, 0, 0], ["P", "1f", 0, 0.5, 0.5], ["Se", "1e", 0.5, 0.5, 0], ["Se", "1g", 0.5, 0, 0.5]], "relaxed_in": "r²SCAN+rVV10", "starting_structure": "a calculated one from the Alexandria database"}, "ground_state": {"method": "r²SCAN+rVV10", "program": "dft", "energy_above_hull_meV_per_atom": 44, "magnetic_order": "none"}, "notes_on_the_results": {"notes": ["The plasma frequency is 3.69 eV at 2° from [10−1], 3.61 along b and 3.52 at 2° from [101], with a root mean square of 3.60. On their own k-mesh, these sums have 0.26 states per eV and atom at the Fermi level.", "The resistivity times λ is 25.5 × 10⁻¹⁶ Ω m² along b, 27.0 at 3° from the normal to the ab plane and 27.3 at 3° from a, with a harmonic mean of 26.6."]}, "run_times": {"this_property": ["r²SCAN+rVV10 single point with band energies, 7 runs (8 atoms, 240 k-points): from 10 s (bands at 113 k-points) to 34 s (bands at 2,124 k-points) on 16 vCPUs (AMD EPYC), summing to 1.9 min.", "BoltzTraP2, band interpolation and Boltzmann transport, 4 runs (8 atoms, 3 bands): from 4 s (113 irreducible k-points) to 21 s (2,124 irreducible k-points) on 4 vCPUs (AMD EPYC), summing to 33 s.", "Together these used 33 vCPU-minutes."]}}